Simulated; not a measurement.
{"formula": "Ag2AuSiS4", "space_group": "I-42m", "property": "optical response and colour of a metal", "method": {"name": "r²SCAN", "program": "dft", "known_error": "In our tests on 21 metals, its reflectance near 633 nm missed the measured one by 4 percentage points in the median, but by 19 to 28 in copper, TiN and AuAl₂, and in an earlier test by 38 in VN."}, "notes": ["The spectrum is that of independent particles, without local fields or spin–orbit coupling. The free electrons' damping isn't calculated, but taken as 0.1 eV. The transitions between bands are smeared by 0.1 eV, and their lifetimes, which would smooth peaks and dips, are left out.", "A reflectance is a flat surface's at normal incidence, and the colour is that of its mirror reflection in daylight. They and ε are means over polarisations. The film is free-standing and has that mean ε, and the sunlight is AM1.5G. The sphere is far smaller than the wavelength, and a value for a range is a mean over photon energy.", "r²SCAN puts the filled d bands of Ag too high, so any transitions from them begin too low, in a true metal by some tenths of an eV.", "The lowest plasmon is taken as the first energy at which ε₁ rises through zero with an ε₂ under 2, or under 5 if that zero is sharp. The strongest peak of energy loss can lie far higher. Over 8 eV ε₁ often grazes zero, so the plasmon can be many eV wide, and another zero could have counted. Its energy hasn't been tested against measurement."], "values": {"unscreened_plasma_energy_of_free_electrons_eV": 2.05, "least_unscreened_plasma_energy_over_polarisations_eV": 1.24, "polarisation_of_plasmon_and_onset": "across c", "lowest_plasmon_eV": 16.18, "interband_onset_eV": null, "reflectance_percent": {"450 nm": 22, "550 nm": 15, "633 nm": 14, "650 nm": 15}, "permittivity_at_633_nm": {"ε1": 3.8, "ε2": 2.0}, "interband_ε2": {"0.5 eV": 8.0, "0.75 eV": 7.8, "1 eV": 10, "1.25 eV": 5.7, "1.5 eV": 1.6, "2 eV": 1.8, "3 eV": 3.6, "5 eV": 6.6}, "colour_CIELAB": {"L*": 46, "a*": 3, "b*": -13, "C*": 13}, "sunlight_absorbed_by_an_opaque_piece_percent": 76, "daylight_through_a_10_nm_film_percent": 83, "width_of_hyperbolic_range_eV": 0.0, "absorption_of_a_small_sphere_in_water_um2_per_um3": {"400 to 700 nm": 5.4, "700 to 1350 nm": 12}, "mean_interband_ε2_from_800_to_2500_nm": 6.8}, "structure": {"cell": {"a": 5.549, "c": 11.182}, "sites": [["Ag", "4d", 0, 0.5, 0.25], ["Au", "2a", 0, 0, 0], ["Si", "2b", 0, 0, 0.5], ["S", "8i", 0.2224, 0.2224, 0.3908]], "relaxed_in": "r²SCAN", "starting_structure": "a calculated one from the Alexandria database"}, "ground_state": {"method": "r²SCAN", "program": "dft", "energy_above_hull_meV_per_atom": 92, "magnetic_order": "none"}, "notes_on_the_results": {"notes": ["The free electrons' plasma energy is 2.05 eV (2.4 across c and 1.2 along c). The plasmon is given for light polarised across c, where the crystal conducts best. That polarisation's ε₁ first rises through zero at 0.76 eV, but with an ε₂ of 5.8 that is too damped to count as a plasmon. The lowest zero that is sharp, or has little loss, is the plasmon at 16.18 eV.", "Up to 8 eV, the mean ε₂ of the transitions between bands has local peaks of 11 at 1.0 eV, 2.5 at 1.8 eV and 7.3 at 5.6 eV. For light polarised across c, the ε₂ of the transitions between bands is already over 1 at 0.3 eV, the lowest energy that is looked at, so no onset is given. A clear window, in which it stays under 1 just above the plasmon, is looked for only where the plasmon lies under 5 eV.", "Between 0.5 and 5 eV, a small sphere of it in water absorbs with its most prominent peak at 1.32 eV, where its cross-section for each volume is 26 μm² per μm³ and ε is −1.8 + 4.2i for the polarisation that absorbs most. The sphere's plasmon needs ε₁ near −3.5 and a small ε₂.", "From 0.3 eV, the lowest energy that is looked at, to 0.76 eV, ε₁ is negative for one polarisation and positive for another, and that is the widest of several such stretches. But to count as hyperbolic it has to be larger in size than ε₂ in both, and no such range is 0.05 eV wide. Within that stretch it comes nearest at 0.48 eV, where ε is −16 + 12i across c and 9.7 + 12i along c."]}, "run_times": {"this_property": ["r²SCAN single point with independent-particle optics (8 atoms, 392 k-points, 196-point k-mesh for the optics, 93 bands, k·p interpolation between the k-points): 43 s on 4 vCPUs (AMD EPYC)."]}}